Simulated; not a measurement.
{"formula": "Ba2ThP2N6", "space_group": "R-3m", "property": "relaxed structure and formation energy", "method": {"name": "r²SCAN", "program": "our DFT code", "known_error": "On compounds other than oxides and halides in our tests, it missed measured formation enthalpies by 0.06 eV per atom and volumes by 1.6% on average. Its competing phases and elements may have used any of our builds. Put on one zero, their energies agreed within 0.13 meV per atom in nine of ten, but about one magnetic run in fifty ended in another state."}, "notes": ["A learned potential took the relaxation's first steps, and DFT finished it. No distortion of lower symmetry was looked for, except any that an order of spins or orbitals brings, so the crystal may be unstable against one.", "The values with spin–orbit coupling rest on a further run, with no atom moved. All the others leave it out. In our tests on ThN and ThTe, the coupling raised the formation energy by 0.01 eV per atom in our DFT code, but by 0.06 and 0.03 in VASP.", "The hull is built from a list of measured and predicted phases of these elements, in the same method. Most of those were relaxed by a learned potential and then loosely by DFT, which in a few left the potential's cell as it was.", "In our tests the cohesive energies of Th to Cm missed by up to 1 eV per atom.", "The formation energy is relative to bcc Ba, fcc Th, black P (measured enthalpies usually start from red P or else from white P, which lies higher) and N₂ molecules.", "Our list of phases has no other structure of this formula, so none was compared.", "Thorium has no stable isotope, so this crystal is radioactive.", "The gap in r²SCAN is typically 20 to 30% too narrow, by our tests."], "structure": {"cell": {"a": 5.884, "c": 18.701}, "sites": [["Ba", "6c", 0, 0, 0.212], ["Th", "3a", 0, 0, 0], ["P", "6c", 0, 0, 0.4159], ["N", "18h", 0.1546, 0.8454, 0.5835]], "relaxed_in": "r²SCAN", "before_relaxation": {"source": "a calculated one from the Alexandria database", "space_group": "R-3m", "cell": {"a": 5.924, "c": 18.816}, "sites": [["Ba", "6c", 0, 0, 0.2126], ["Th", "3a", 0, 0, 0], ["P", "6c", 0, 0, 0.4158], ["N", "18h", 0.1547, 0.8453, 0.5842]]}}, "values": {"formation_energy_eV_per_atom": -1.23, "energy_above_hull_meV_per_atom": 67, "cohesive_energy_eV_per_atom": 5.37, "band_gap_eV": 2.08, "gap_is_direct": true, "least_direct_gap_eV": 2.08, "density_g_per_cm3": 5.8, "volume_Å3_per_atom": 16.99, "magnetic_order": "none", "formation_energy_with_spin_orbit_eV_per_atom": -1.232, "band_gap_with_spin_orbit_eV": 2.08, "least_direct_gap_with_spin_orbit_eV": 2.08, "dimensions_of_bonding": 3, "is_polar": false, "nearest_neighbours_Å": {"P–N": 1.58, "Th–N": 2.4, "Ba–N": 3.02}, "neighbours": {"Ba": "9 N (3 at 3.02 and 6 at 3.03 Å), 4 P (3 at 3.47 and 1 at 3.81 Å) and 3 Ba at 3.80 Å [3 more P at 4.17 Å]", "Th": "6 N at 2.40 Å [ThN₆ octahedron, angles 82 to 98°]", "P": "3 N at 1.58 Å and 4 Ba (3 at 3.47 and 1 at 3.81 Å)", "N": "1 P at 1.58 Å, 1 Th at 2.40 Å and 3 Ba (1 at 3.02 and 2 at 3.03 Å)"}, "shortest_distances_of_other_pairs_Å": {"Ba–Th": 3.96}, "lowest_mixture_of_other_formulas": [{"formula": "Ba2PN3", "space_group": "P-1", "share_of_atoms": 0.545, "formation_energy_eV_per_atom": -1.112, "structure_is_by_analogy": true}, {"formula": "ThPN3", "space_group": "Cmcm", "share_of_atoms": 0.455, "formation_energy_eV_per_atom": -1.52, "structure_is_by_analogy": true}], "energy_above_that_mixture_meV_per_atom": 67}, "notes_on_the_results": {"notes": ["Through its 9 N, Ba shares faces with 3 Ba and 1 Th, edges with 3 Th and 3 P, and corners with 6 Ba and 3 P. Through its 6 N, Th shares faces with 2 Ba, edges with 6 Ba, and corners with 6 P. Through its 3 N, P shares edges with 3 Ba, and corners with 3 Ba and 3 Th.", "No moments survive from a start with parallel spins.", "The band gap is direct, at Γ."]}, "run_times": {"relaxation_and_ground_state": ["The learned potential PET-MAD, first guess at the structure, which DFT may not use (11 atoms): 17 s on 4 vCPUs (Intel Xeon).", "Our DFT code, r²SCAN single point, 3 runs (11 atoms): from 6 s (50 k-points) to 18 s (4×4×4 k-mesh, spin-polarised) on 4 vCPUs (Intel Xeon), summing to 35 s.", "Our DFT code, r²SCAN relaxation (11 atoms, 4×4×4 k-mesh, 6 steps): 13 s on 4 vCPUs (Intel Xeon).", "Our DFT code, r²SCAN single point with band energies, 2 runs (11 atoms, 4×4×4 k-mesh): 7 s (bands at 3 k-points) and 15 s (bands at 50 k-points) on 4 vCPUs (Intel Xeon).", "Our DFT code, r²SCAN+SOC single point with band energies (11 atoms, 50 k-points, bands at 9 k-points): 9 s on 16 vCPUs (Intel Xeon).", "Together these used 8.2 vCPU-minutes."]}}